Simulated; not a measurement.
{"material": "amorphous SiO₂/largely crystalline HfO₂ with an oxide layer of 50% Li and 50% Nb", "family": "dipole layers between amorphous silica and largely crystalline hafnia", "design": {"dopant": "Li", "codopant": "Nb", "share": 50}, "added_cations_1e14_per_cm2": {"Li": 3.63, "Nb": 3.63}, "method": "Learned potentials made this structure. NEP89 quenched the two films, and PET-MAD relaxed them, and then, with every mass set to 25 u, melted the middle of the stack at 5000 K, held it at 3200 K for 4.5 ps, cooled it to 1400 K in 9 ps and then to 100 K, and relaxed it. r²SCAN at 500 eV (PAW, Γ point, dipole correction) then relaxed it for up to 12 steps, towards 0.12 eV/Å. Atoms tagged 0 stayed where the potentials put them, and those tagged 2 moved as one body. The undoped stacks' and crystalline oxides' values were calculated beforehand in the DFT code, with the same PAW files. A threshold shift is the vacuum step of a blank, which is the same stack with a layer of HfO₂, less this stack's.", "check_against_measurements": "This method missed its check: for six elements, differences between mean shifts were 0.32 V off, where 0.25 was allowed and predicting no change gives 0.44. That supports a large change's direction, and not its size. The other quantities are unchecked. No measured shift was compared for Li. No measured shift was compared for Nb.", "limits": "There is no silicon channel, gate metal or fixed charge, and the layer was put at the interface by hand. The potentials have no explicit long-range electrostatics. PET-MAD's energies favour large dipoles more than r²SCAN's do, so it probably exaggerates differences between layers. The slab's free faces can set its gap. The melt's height is fixed by an assumed volume for each oxide, which the added thickness mostly repeats.", "note": "This is one small glass. Its step scatters from glass to glass by 0.6 to 1.2 V, depending on the layer, so only the mean of many is a prediction. A state's shares are as the DFT code divides it among the atoms, and another division would give other shares.", "zero_of_the_shifts": "The blank only adds HfO₂ to HfO₂, which should shift nothing, yet its vacuum step lies 0.26 ± 0.05 V from that of the stack with no layer, for an unknown cause. So the zero of these shifts is unsure by about that much, and those from the blank were mostly more negative than the measured ones.", "threshold_shift_of_all_cells_V": {"mean": -0.575, "standard_error": 0.079, "cells": 125, "mean_from_the_stack_with_no_layer": -0.315}, "r2SCAN": {"vacuum_step_hafnia_less_silica_eV": -2.004, "slab_gap_eV": 3.15, "highest_filled_state_shares": {"O": 0.93, "Si": 0.04, "Hf": 0.0, "Li": 0.03, "Nb": 0.0}, "lowest_empty_state_shares": {"O": 0.31, "Si": 0.01, "Hf": 0.05, "Li": 0.0, "Nb": 0.63}, "threshold_shift_V": 0.228, "largest_force_left_eV_per_angstrom": 0.115, "dopants": {"Li": {"effective_coordination_number": 2.45, "oxygen_bond_angstrom": 1.91, "share_of_its_oxygens_on_Si": 0.78, "share_of_its_oxygens_on_Hf": 0.22}, "Nb": {"effective_coordination_number": 4.85, "oxygen_bond_angstrom": 1.935, "share_of_its_oxygens_on_Si": 0.35, "share_of_its_oxygens_on_Hf": 0.7}}, "Si_O_Si_bridges": 40, "oxygens_on_one_Si": 16, "O_O_bonds": 0}, "structure_from_the_learned_potentials": {"cell_angstrom": [10.5, 10.5, 29.0], "elements": "O O Si O Si Si Si O O O O Si O O O O O O O Si O Si O Si O Si Si O O Si O Si O O O O O Si O O Si O Si Si O O Si O O O O Si Si O O O Si O Si O O O O O O O O Si O Si Si O O O O O Hf O O Hf Hf Hf O O Hf O O O O O Hf O O Hf Hf Hf Hf O O O O O Hf O Hf O O O Hf O O O O O O O Hf Hf Hf Hf Hf O Hf Hf O O O O O O Hf O O Hf O O O Hf O O Hf O O O O Li Nb O O Nb Li O O Nb O Nb O O O Li O O O Li", "tags": "10101110010010010110101010010010010000111011101000000100111001110110001011212111111121122221121212111121122121122222111111212111111121111221111111111111111111111111", "positions_angstrom": [[3.62, 1.458, 10.072], [4.858, 1.587, 7.65], [4.96, 6.89, 9.607], [4.294, 5.002, 6.728], [2.43, 1.785, 11.144], [10.027, 1.492, 10.645], [1.62, 5.933, 16.145], [9.667, 4.363, 6.133], [8.791, 8.791, 8.276], [1.101, 1.59, 10.258], [9.619, 6.216, 7.796], [8.195, 3.984, 6.754], [5.713, 8.144, 10.419], [8.882, 0.385, 5.182], [7.023, 5.058, 6.398], [9.357, 2.924, 10.485], [2.601, 3.229, 5.917], [9.244, 0.388, 9.778], [9.58, 8.046, 14.588], [2.325, 1.642, 6.018], [2.543, 3.656, 15.301], [7.65, 1.052, 6.027], [5.289, 8.003, 17.926], [9.894, 7.629, 8.533], [6.505, 1.317, 14.522], [5.708, 5.776, 6.985], [1.197, 8.036, 6.257], [9.918, 6.291, 12.56], [0.794, 8.129, 7.854], [0.125, 5.529, 6.702], [9.469, 9.419, 17.6], [8.999, 10.402, 8.282], [2.305, 1.253, 7.621], [0.862, 4.847, 17.037], [0.942, 1.291, 5.275], [7.701, 0.554, 7.579], [5.988, 5.991, 8.573], [3.509, 1.893, 8.528], [3.839, 5.83, 13.891], [5.198, 7.855, 12.942], [4.612, 7.197, 14.278], [0.524, 9.231, 5.404], [6.366, 8.34, 11.916], [2.332, 8.678, 15.987], [8.797, 5.681, 14.949], [8.339, 3.732, 8.35], [9.941, 6.558, 14.159], [3.242, 3.494, 8.537], [4.696, 9.592, 7.094], [5.389, 7.23, 6.324], [7.774, 2.646, 5.975], [4.857, 0.524, 6.392], [4.173, 8.086, 7.001], [7.764, 7.53, 11.861], [3.883, 7.493, 8.495], [3.593, 0.827, 5.409], [8.096, 3.833, 9.974], [4.481, 3.211, 13.704], [8.997, 6.632, 11.262], [1.544, 5.079, 7.362], [6.196, 0.616, 5.494], [2.507, 9.753, 17.207], [2.563, 3.249, 11.88], [9.911, 7.418, 10.15], [0.556, 6.672, 5.636], [6.65, 3.408, 10.472], [4.344, 5.823, 10.592], [10.387, 0.167, 5.762], [2.803, 8.039, 6.141], [2.924, 4.26, 7.132], [7.07, 10.342, 14.132], [10.269, 0.291, 7.372], [4.993, 2.68, 20.519], [8.486, 0.766, 20.977], [6.064, 4.409, 21.995], [9.925, 6.102, 18.593], [1.79, 6.156, 22.972], [4.983, 6.185, 20.39], [3.052, 0.889, 19.211], [1.326, 6.054, 19.397], [4.411, 6.304, 18.267], [7.048, 2.486, 16.074], [1.34, 9.287, 14.896], [8.478, 7.974, 21.004], [9.475, 0.907, 22.749], [7.712, 2.582, 19.459], [7.776, 7.388, 17.149], [6.063, 0.909, 22.002], [8.261, 2.657, 23.096], [3.119, 7.907, 22.933], [6.952, 6.161, 21.376], [2.584, 0.891, 12.503], [5.784, 6.634, 15.244], [1.79, 9.653, 22.975], [4.045, 7.95, 21.125], [6.953, 2.658, 21.377], [1.341, 2.382, 19.332], [8.259, 6.151, 23.092], [0.4, 0.573, 19.444], [5.031, 0.126, 17.368], [7.595, 6.127, 19.491], [2.972, 7.695, 19.235], [9.476, 4.407, 22.736], [8.992, 2.724, 15.527], [4.533, 4.542, 15.424], [3.115, 0.905, 22.922], [0.038, 2.649, 22.033], [5.596, 5.156, 17.256], [6.953, 9.659, 21.38], [8.449, 4.374, 21.052], [2.482, 6.18, 21.16], [8.258, 9.653, 23.102], [0.037, 6.154, 22.036], [0.037, 9.653, 22.045], [6.062, 7.909, 22.003], [0.75, 4.402, 23.809], [4.005, 4.392, 21.054], [4.071, 0.928, 21.066], [6.585, 9.327, 17.319], [8.955, 4.342, 19.06], [0.509, 2.917, 16.173], [4.883, 2.658, 16.59], [9.475, 7.907, 22.745], [8.921, 7.789, 18.963], [3.117, 4.409, 22.921], [2.554, 9.612, 21.081], [0.304, 0.962, 15.936], [0.444, 8.08, 19.578], [9.988, 2.605, 18.181], [3.094, 4.843, 19.169], [9.968, 9.698, 15.648], [4.996, 9.666, 20.562], [0.749, 0.907, 23.818], [8.818, 0.882, 18.871], [6.528, 4.191, 15.08], [3.239, 5.843, 16.509], [0.645, 2.847, 14.017], [1.789, 2.654, 22.97], [0.748, 7.901, 23.817], [7.504, 9.578, 19.258], [1.799, 9.521, 19.156], [0.938, 6.054, 14.672], [8.235, 3.021, 12.925], [2.526, 2.685, 21.07], [7.98, 4.332, 17.254], [3.432, 5.223, 12.041], [9.422, 2.011, 13.679], [10.041, 0.988, 12.174], [8.711, 0.154, 14.284], [3.669, 1.237, 16.944], [6.431, 3.138, 12.346], [7.597, 0.879, 17.248], [3.202, 1.016, 15.107], [7.356, 5.777, 16.175], [6.718, 9.816, 12.611], [2.799, 2.535, 13.764], [3.66, 8.28, 15.108], [8.432, 5.335, 10.523], [6.744, 9.3, 15.312], [5.157, 4.278, 9.848], [2.068, 2.371, 17.488], [1.483, 7.479, 16.762], [0.51, 4.233, 19.849], [2.618, 10.092, 13.786]]}, "structure_after_r2SCAN": {"cell_angstrom": [10.5, 10.5, 29.0], "elements": "O O Si O Si Si Si O O O O Si O O O O O O O Si O Si O Si O Si Si O O Si O Si O O O O O Si O O Si O Si Si O O Si O O O O Si Si O O O Si O Si O O O O O O O O Si O Si Si O O O O O Hf O O Hf Hf Hf O O Hf O O O O O Hf O O Hf Hf Hf Hf O O O O O Hf O Hf O O O Hf O O O O O O O Hf Hf Hf Hf Hf O Hf Hf O O O O O O Hf O O Hf O O O Hf O O Hf O O O O Li Nb O O Nb Li O O Nb O Nb O O O Li O O O Li", "tags": "10101110010010010110101010010010010000111011101000000100111001110110001011212111111121122221121212111121122121122222111111212111111121111221111111111111111111111111", "positions_angstrom": [[3.651, 1.394, 10.046], [4.858, 1.587, 7.65], [4.942, 6.852, 9.592], [4.294, 5.002, 6.728], [2.431, 1.614, 11.095], [10.054, 1.438, 10.614], [1.694, 5.613, 16.065], [9.667, 4.363, 6.133], [8.791, 8.791, 8.276], [1.118, 1.472, 10.187], [9.619, 6.216, 7.796], [8.195, 3.984, 6.754], [5.743, 8.072, 10.39], [8.882, 0.385, 5.182], [7.023, 5.058, 6.398], [9.438, 2.893, 10.455], [2.601, 3.229, 5.917], [9.203, 0.367, 9.782], [9.655, 7.68, 14.662], [2.325, 1.642, 6.018], [2.587, 3.342, 15.276], [7.65, 1.052, 6.027], [5.32, 7.619, 17.839], [9.894, 7.629, 8.533], [6.661, 1.089, 14.468], [5.708, 5.776, 6.985], [1.197, 8.036, 6.257], [9.998, 6.142, 12.5], [0.794, 8.129, 7.854], [0.125, 5.529, 6.702], [9.518, 9.07, 17.541], [8.999, 10.402, 8.282], [2.305, 1.253, 7.621], [1.004, 4.566, 17.068], [0.942, 1.291, 5.275], [7.701, 0.554, 7.579], [5.988, 5.991, 8.573], [3.509, 1.893, 8.528], [3.928, 5.528, 13.794], [5.263, 7.628, 12.885], [4.694, 6.899, 14.185], [0.524, 9.231, 5.404], [6.405, 8.192, 11.876], [2.373, 8.372, 15.839], [8.847, 5.306, 14.833], [8.339, 3.732, 8.35], [9.998, 6.229, 14.114], [3.242, 3.494, 8.537], [4.696, 9.592, 7.094], [5.389, 7.23, 6.324], [7.774, 2.646, 5.975], [4.857, 0.524, 6.392], [4.173, 8.086, 7.001], [7.818, 7.41, 11.863], [3.883, 7.493, 8.495], [3.593, 0.827, 5.409], [8.149, 3.781, 9.971], [4.508, 2.872, 13.65], [9.06, 6.558, 11.235], [1.544, 5.079, 7.362], [6.196, 0.616, 5.494], [2.542, 9.409, 17.089], [2.533, 3.044, 11.896], [9.943, 7.402, 10.149], [0.556, 6.672, 5.636], [6.714, 3.346, 10.494], [4.334, 5.764, 10.559], [10.387, 0.167, 5.762], [2.803, 8.039, 6.141], [2.924, 4.26, 7.132], [7.151, 10.095, 14.08], [10.269, 0.291, 7.372], [4.983, 2.223, 20.408], [8.472, 0.335, 20.87], [6.046, 3.954, 21.883], [9.891, 5.659, 18.516], [1.771, 5.701, 22.859], [4.983, 5.744, 20.294], [3.05, 0.452, 19.121], [1.331, 5.576, 19.225], [4.465, 5.914, 18.187], [7.082, 2.187, 16.114], [1.393, 9.01, 14.753], [8.466, 7.535, 20.888], [9.456, 0.452, 22.637], [7.683, 2.148, 19.338], [7.813, 7.023, 17.057], [6.044, 0.454, 21.89], [8.242, 2.202, 22.984], [3.101, 7.452, 22.821], [6.934, 5.707, 21.264], [2.585, 0.655, 12.403], [5.889, 6.342, 15.129], [1.772, 9.198, 22.863], [4.022, 7.496, 21.023], [6.935, 2.203, 21.265], [1.348, 1.943, 19.262], [8.24, 5.696, 22.98], [0.414, 0.137, 19.362], [5.057, -0.228, 17.288], [7.565, 5.688, 19.387], [2.988, 7.265, 19.107], [9.458, 3.953, 22.624], [9.039, 2.391, 15.513], [4.569, 4.203, 15.331], [3.097, 0.45, 22.81], [0.02, 2.194, 21.921], [5.641, 4.803, 17.125], [6.935, 9.204, 21.268], [8.417, 3.925, 20.954], [2.472, 5.727, 21.041], [8.24, 9.198, 22.99], [0.019, 5.7, 21.924], [0.018, 9.198, 21.932], [6.044, 7.454, 21.891], [0.732, 3.947, 23.697], [3.99, 3.945, 20.939], [4.062, 0.474, 20.965], [6.588, 8.964, 17.217], [8.943, 3.914, 18.985], [0.552, 2.579, 16.136], [4.917, 2.303, 16.527], [9.457, 7.452, 22.633], [8.939, 7.374, 18.854], [3.099, 3.954, 22.809], [2.535, 9.153, 20.969], [0.384, 0.637, 15.952], [0.458, 7.632, 19.434], [10.006, 2.213, 18.126], [3.14, 4.394, 19.053], [10.03, 9.396, 15.581], [4.983, 9.21, 20.459], [0.731, 0.452, 23.706], [8.851, 0.439, 18.775], [6.568, 3.844, 14.993], [3.31, 5.546, 16.41], [0.663, 2.543, 14.024], [1.77, 2.199, 22.857], [0.73, 7.447, 23.704], [7.504, 9.167, 19.151], [1.812, 9.076, 19.027], [0.971, 5.642, 14.61], [8.293, 2.878, 12.877], [2.523, 2.234, 20.976], [7.996, 3.969, 17.169], [3.385, 5.037, 11.943], [9.389, 1.789, 13.644], [10.083, 0.872, 12.12], [8.804, -0.168, 14.193], [3.684, 0.882, 16.858], [6.475, 2.958, 12.342], [7.646, 0.486, 17.139], [3.247, 0.689, 15.02], [7.396, 5.427, 16.053], [6.726, 9.662, 12.559], [2.806, 2.243, 13.718], [3.718, 7.962, 15.009], [8.481, 5.285, 10.485], [6.78, 9.02, 15.212], [5.289, 4.293, 9.831], [2.118, 2.024, 17.444], [1.514, 7.176, 16.603], [0.519, 3.81, 19.782], [2.664, 9.773, 13.599]]}, "run_times": ["melt and quench of 2 cells with the learned potential PET-MAD, 64 runs (164 atoms): 2,127 to 5,883 s each on 4 vCPUs (AMD EPYC, Intel Xeon).", "r²SCAN relaxation, 125 runs (164 atoms): 100 to 627 s each on 16 vCPUs (AMD EPYC, Intel Xeon).", "HSE06 single point, 4 runs (164 atoms): 667 to 823 s each on 16 vCPUs (AMD EPYC, Intel Xeon)."]}